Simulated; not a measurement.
{"formula": "Np2ClF5", "space_group": "Immm", "property": "magnetic ground state among collinear orders", "method": {"name": "r²SCAN", "program": "dft", "known_error": "On compounds of Ce, Yb and the actinides in our tests, it told rightly whether a magnet has a net moment or is an antiferromagnet in 29 of 41, and gave moments to 30 of 43 that have no magnetic order."}, "notes": ["The moments are spins alone, and a site's is that within a sphere whose radius is about 0.4 of its atom's shortest bond.", "The values with spin–orbit coupling rest on a further run, with no atom moved and the spins started along c. All the others leave it out. A small change in an actinide's spin doesn't show that the coupling matters little.", "A partly filled 5f shell has several states in r²SCAN, and a calculation can end in one that is up to 0.1 eV per atom above the lowest, with another gap and another ranking of the magnetic orders.", "The moments on neptunium are the spins alone, without the orbital moment, which opposes the spin and is usually as large or larger. The real moments on neptunium, and their order, may be quite different, or they may vanish.", "r²SCAN puts the filled 5f levels of neptunium too high and the empty ones too low, so the real gap may be much wider than r²SCAN's, as it was by 1.5 to 2 eV in our tests of three dioxides.", "With spin–orbit coupling a gap in r²SCAN is usually too narrow, so it needn't be nearer the real one than the gap without."], "caution": "Some of these results are doubtful; see the notes after them.", "structure": {"cell": {"a": 3.974, "b": 7.245, "c": 9.323}, "sites": [["Np", "4i", 0, 0, 0.2592], ["Cl", "2b", 0, 0.5, 0.5], ["F", "2c", 0.5, 0.5, 0], ["F", "8l", 0, 0.3212, 0.1831]], "relaxed_in": "r²SCAN", "starting_structure": "a calculated one from the Alexandria database"}, "values": {"magnetic_order": "antiferromagnetic", "kind_of_order_is_decided_in_this_method": false, "net_moment_μB_per_formula_unit": 0.0, "site_moments_μB": {"Np": [3.36, -3.36]}, "with_spin_orbit": {"sizes_of_spin_moments_μB": {"Np": 3.24}}, "without_it_on_the_same_k_points": {"sizes_of_spin_moments_μB": {"Np": 3.36}}, "list_of_orders_from_another_structure_or_filling": [{"order": "the ground state's order (spins opposed in none of the Np–Np pairs at 4.01 Å, half at 4.13 Å, none at 4.51 Å, half at 6.22 Å and all at 6.25 Å)", "energy_meV_per_magnetic_atom": -240}, {"order": "spins opposed in none of the Np–Np pairs at 4.01 Å, half at 4.13 Å, all at 4.51 Å, half at 6.22 Å and none at 6.25 Å", "energy_meV_per_magnetic_atom": -238}, {"order": "spins opposed in all of the Np–Np pairs at 4.01 Å, half at 4.13 Å, none at 4.51 Å, half at 6.22 Å and none at 6.25 Å", "energy_meV_per_magnetic_atom": -38}, {"order": "spins opposed in all of the Np–Np pairs at 4.01 Å, half at 4.13 Å, all at 4.51 Å, half at 6.22 Å and all at 6.25 Å", "energy_meV_per_magnetic_atom": -37}, {"order": "parallel spins", "energy_meV_per_magnetic_atom": 0}]}, "ground_state": {"method": "r²SCAN", "program": "dft", "energy_above_hull_meV_per_atom": 33}, "notes_on_the_results": {"notes": ["By their coarse meshes of k-points, the list's energies can be several meV off.", "The runs in the list of orders had another structure, spin state or filling of the orbitals than the ground state, so their energies don't measure the coupling of its spins.", "Spins are parallel out to 3.97 Å, and opposed in half of the Np–Np pairs at 4.13 Å and in none at 4.49 Å. The spins form (011) layers 2.8 to 3.0 Å apart, two up and two down. The pairs that Cl or F bridges at over 140° are Np–F–Np at 4.49 Å (180°), all parallel; and Np–Cl–Np at 6.26 Å (180°), all opposed.", "This is the lowest state found from ten collinear starts. The list's distances and energies, per Np, are from rougher runs with fewer k-points, on the structure relaxed from parallel spins. With the two compared states relaxed and with the full k-points, this state lies 247 meV per Np below parallel spins. The list leaves out further states, from −0.9 up.", "Its orders lie further apart than couplings of spins could put them, mostly by their fillings of the 5f orbitals, so the order is in doubt."]}}